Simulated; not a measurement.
{"formula": "MgGeO3", "space_group": "C2/c", "property": "electric field gradients and quadrupole couplings", "method": {"name": "r²SCAN", "program": "dft", "known_error": "In our tests on 74 crystals, 83 quadrupole couplings of various elements lay typically 10% from the measured ones, and within 25% four times in five, though small ones can be far off."}, "notes": ["The gradients are for atoms at rest. Vzz is the tensor's principal value of largest size. A coupling is the size of eQVzz/h, for the isotope's tabulated quadrupole moment Q (Stone, IAEA, INDC(NDS)-0833, 2021). A site's number counts its element's sites in the structure's order.", "The remaining notes are on the crystal's structure and ground state.", "The gap in r²SCAN is typically 20 to 30% too narrow, by our tests."], "caution": "Some of these results are doubtful; see the notes after them.", "values": {"sites": {"Mg1": {"Vzz_1e21_V_per_m2": 0.46, "asymmetry": 0.76, "Vzz_axis": "at 46° to its shortest bond (to O)", "isotope": "25Mg", "quadrupole_coupling_size_MHz": 2.23, "highest_NQR_line_MHz": 0.613}, "Mg2": {"Vzz_1e21_V_per_m2": -2.0, "asymmetry": 0.13, "Vzz_axis": "towards a neighbouring O", "isotope": "25Mg", "quadrupole_coupling_size_MHz": 9.6, "highest_NQR_line_MHz": 2.87}, "Ge": {"Vzz_1e21_V_per_m2": -11.4, "asymmetry": 0.43, "isotope": "73Ge", "quadrupole_coupling_size_MHz": 54.0, "highest_NQR_line_MHz": 8.86}, "O1": {"Vzz_1e21_V_per_m2": 9.86, "asymmetry": 0.14, "isotope": "17O", "quadrupole_coupling_size_MHz": 6.11, "highest_NQR_line_MHz": 1.82}, "O2": {"Vzz_1e21_V_per_m2": 11.1, "asymmetry": 0.32, "isotope": "17O", "quadrupole_coupling_size_MHz": 6.89, "highest_NQR_line_MHz": 2.03}, "O3": {"Vzz_1e21_V_per_m2": -10.9, "asymmetry": 0.83, "isotope": "17O", "quadrupole_coupling_size_MHz": 6.73, "highest_NQR_line_MHz": 1.83}}}, "structure": {"cell": {"a": 9.603, "b": 8.932, "c": 5.162, "beta": 100.84}, "sites": [["Mg", "4e", 0, 0.0925, 0.25], ["Mg", "4e", 0, 0.7304, 0.25], ["Ge", "8f", 0.1997, 0.4052, 0.29], ["O", "8f", 0.116, 0.0904, 0.6309], ["O", "8f", 0.1172, 0.2566, 0.1182], ["O", "8f", 0.1389, 0.4302, 0.5982]], "relaxed_in": "r²SCAN", "starting_structure": "a measured one from the Crystallography Open Database"}, "ground_state": {"method": "r²SCAN", "program": "dft", "energy_above_hull_meV_per_atom": 0, "magnetic_order": "none"}, "notes_on_the_results": {"notes": ["Where the asymmetry is near 1, Vzz's sign and axis say little."]}, "run_times": {"this_property": ["r²SCAN single point with electric field gradients (20 atoms, 196 k-points): 8 s on 16 vCPUs (AMD EPYC)."]}}